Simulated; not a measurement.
{"formula": "SrLuCuSe3", "space_group": "Cmcm", "property": "band gap under pressure", "method": {"name": "r²SCAN, from cells of slightly less and more volume with the shape and atoms relaxed, at 0 K", "program": "dft", "known_error": "In our tests of r²SCAN on nine mostly stiff crystals without moments, the gap's dE/d ln V was on average 1.0 eV from the measured one and its dE/dP 7 meV per GPa, though a soft crystal's error per GPa can be many times that."}, "notes": ["The remaining notes are on the crystal's structure and ground state.", "r²SCAN puts Cu's and Ag's filled d levels too high, so such a compound's gap is typically 0.6 to 1.1 eV too narrow, and can close."], "caution": "Some of these results are doubtful; see the notes after them.", "structure": {"cell": {"a": 4.045, "b": 13.523, "c": 10.428}, "sites": [["Sr", "4c", 0, 0.2486, 0.25], ["Lu", "4a", 0, 0, 0], ["Cu", "4c", 0, 0.5288, 0.25], ["Se", "4c", 0, 0.923, 0.25], ["Se", "8f", 0, 0.3633, 0.563]], "relaxed_in": "r²SCAN", "starting_structure": "a calculated one from the Materials Project"}, "values": {"gap_slope_with_pressure_meV_per_GPa": -24.2, "gap_slope_with_log_volume_eV": 1.3, "least_direct_gap_slope_with_log_volume_eV": 0.21, "hydrostatic_bulk_modulus_GPa": 53.7}, "ground_state": {"method": "r²SCAN", "program": "dft", "energy_above_hull_meV_per_atom": 0, "band_gap_eV": 1.37, "magnetic_order": "none"}, "notes_on_the_results": {"notes": ["With 2% less and more volume (steps of 0.02 in ln V), and the shape and atoms relaxed, the pressure changes by +1.13 and −1.02 GPa, which is a bulk modulus of 53.7 GPa. Each 1% of volume changes a by 0.26%, b by 0.41% and c by 0.34%.", "The r²SCAN gap changes by −28 meV when squeezed and by +24 meV when stretched, so dE/d ln V is 1.30 eV and dE/dP is −24.2 meV per GPa.", "The least direct gap changes by −5 meV when squeezed and by +3 meV when stretched, so its dE/d ln V is 0.21 eV and its dE/dP is −3.9 meV per GPa.", "A slope of under 1 eV in the volume is within the method's error, so even its sign is unsure."]}, "run_times": {"this_property": ["r²SCAN relaxation in a fixed cell, 6 runs (12 atoms, 144 k-points): from 11 s (1 step) to 26 s (4 steps) on 16 vCPUs (AMD EPYC), summing to 96 s.", "r²SCAN single point with band energies, 3 runs (12 atoms, 48 k-points, bands at 31 k-points): 20 to 24 s each on 4 vCPUs (AMD EPYC), summing to 66 s.", "Together these used 30 vCPU-minutes."]}}